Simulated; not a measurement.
{"formula": "La4Ni2Sn5", "space_group": "C2/m", "property": "Mössbauer parameters", "of": {"nucleus": "119Sn"}, "method": {"name": "r²SCAN", "program": "dft", "known_error": "In our tests its isomer shifts missed 27 measured ones by 0.12 mm/s on average, and its splittings were typically a quarter off, and too large for tin(II)."}, "notes": ["The parameters are for atoms at rest. Velocities are for the γ ray of 23.87 keV. The splitting has the sign of eQVzz, for the excited level's tabulated quadrupole moment Q of −132 mb (Stone, IAEA, INDC(NDS)-0833, 2021). A site's number counts its element's sites in the structure's order.", "The isomer shift is against CaSnO₃ or SnO₂, from the density at the nucleus by a straight line that is fitted to the measured shifts of 27 sites. How well it ranks similar crystals hasn't been tested.", "Spin–orbit coupling is left out, which can move the gradients at and beside Sn. In our tests it moved some heavy elements' by next to nothing, and Bi's in Bi₂Se₃ by over half."], "structure": {"cell": {"a": 14.509, "b": 4.628, "c": 11.142, "beta": 129.49}, "sites": [["La", "4i", 0.0615, 0, 0.7216], ["La", "4i", 0.3352, 0, 0.7185], ["Ni", "4i", 0.2276, 0, 0.1338], ["Sn", "2a", 0, 0, 0], ["Sn", "4i", 0.3469, 0, 0.0226], ["Sn", "4i", 0.3723, 0, 0.4398]], "relaxed_in": "r²SCAN", "starting_structure": "a guess, made by putting other elements into another crystal's structure, and relaxing or resizing it with learned potentials"}, "values": {"sites": {"Sn1": {"isomer_shift_mm_per_s": 1.95, "quadrupole_splitting_mm_per_s": 1.7, "Vzz_1e21_V_per_m2": -20.5, "asymmetry": 0.12, "Vzz_axis": "at 47° to its shortest bond (to Ni)"}, "Sn2": {"isomer_shift_mm_per_s": 1.91, "quadrupole_splitting_mm_per_s": 1.64, "Vzz_1e21_V_per_m2": -19.2, "asymmetry": 0.41, "Vzz_axis": "at 60° to its shortest bond (to Ni)"}, "Sn3": {"isomer_shift_mm_per_s": 1.88, "quadrupole_splitting_mm_per_s": -1.31, "Vzz_1e21_V_per_m2": 15.7, "asymmetry": 0.21, "Vzz_axis": "at 70° to its shortest bond (to Ni)"}}, "mean_isomer_shift_mm_per_s": 1.91}, "ground_state": {"method": "r²SCAN", "program": "dft", "energy_above_hull_meV_per_atom": 0, "magnetic_order": "none"}, "notes_on_the_results": {"notes": ["By Löwdin's projections, Sn1's valence shell holds 1.43 s and 2.87 p electrons, of which the p orbital along the axis of Vzz holds 1.13 electrons, and the two across it 0.87 each on average; Sn2's valence shell holds 1.39 s and 2.89 p electrons, of which the p orbital along the axis of Vzz holds 1.10 electrons, and the two across it 0.89 each on average; Sn3's valence shell holds 1.38 s and 3.06 p electrons, of which the p orbital along the axis of Vzz holds 0.88 electrons, and the two across it 1.09 each on average. These counts move charge from anions to cations, so they compare only between sites with like neighbours, and to about 0.03 electron. In our tests such counts followed large changes of a gradient, but not always those of about 10%. In a few test crystals an s electron was worth about +3.6 mm/s of shift, and a p electron −0.4."]}, "run_times": {"this_property": ["r²SCAN single point with electric field gradients, 2 runs (11 atoms): 20 s (375 k-points) and 41 s (756 k-points) on 16 vCPUs (AMD EPYC).", "r²SCAN single point (11 atoms, 375 k-points): 29 s on 16 vCPUs (AMD EPYC).", "Together these used 24 vCPU-minutes."]}}